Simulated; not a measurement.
{"formula": "Ta2Ru5GaB2", "space_group": "P4/mbm", "property": "Mössbauer parameters", "of": {"nucleus": "99Ru"}, "method": {"name": "r²SCAN", "program": "dft", "known_error": "In our tests its isomer shifts missed 11 measured ones by 0.06 mm/s on average, of a range of 1.9."}, "notes": ["The parameters are for atoms at rest. Velocities are for the γ ray of 89.4 keV. The coupling is eQVzz, for the excited level's tabulated quadrupole moment Q of +231 mb (Stone, IAEA, INDC(NDS)-0833, 2021). A site's number counts its element's sites in the structure's order.", "The isomer shift is against Ru metal, from the density at the nucleus by a straight line that is fitted to the measured shifts of 11 sites. Four of those are complex ions, which we calculated in salts of our own choice. We haven't compared this nucleus's calculated couplings with measured ones.", "Spin–orbit coupling is left out, which can move the gradients at and beside Ta. In our tests it moved some heavy elements' by next to nothing, and Bi's in Bi₂Se₃ by over half.", "Where the asymmetry is near 1, the signs and Vzz's axis say little."], "values": {"sites": {"Ru1": {"isomer_shift_mm_per_s": -0.09, "quadrupole_coupling_mm_per_s": 0.47, "Vzz_1e21_V_per_m2": 6.11, "asymmetry": 0.36, "Vzz_axis": "along c"}, "Ru2": {"isomer_shift_mm_per_s": -0.27, "quadrupole_coupling_mm_per_s": 0.22, "Vzz_1e21_V_per_m2": 2.82, "asymmetry": 0.94, "Vzz_axis": "along c"}}, "mean_isomer_shift_mm_per_s": -0.23}, "structure": {"cell": {"a": 9.223, "c": 2.991}, "sites": [["Ta", "4g", 0.1765, 0.6765, 0], ["Ru", "2c", 0, 0.5, 0.5], ["Ru", "8j", 0.0698, 0.2149, 0.5], ["Ga", "2a", 0, 0, 0], ["B", "4g", 0.3749, 0.8749, 0]], "relaxed_in": "r²SCAN", "starting_structure": "a calculated one from the Alexandria database"}, "ground_state": {"method": "r²SCAN", "program": "dft", "energy_above_hull_meV_per_atom": 0, "magnetic_order": "none"}, "notes_on_the_results": {"notes": ["At Ru2, a coarser mesh of k-points changes the quadrupole coupling by 0.01 mm/s.", "By Löwdin's projections, Ru1's d orbitals hold 7.23 electrons, and dxy + dx²−y² − (dxz + dyz)/2 − dz² is +0.07, with z along the axis of Vzz; Ru2's d orbitals hold 7.33 electrons, and dxy + dx²−y² − (dxz + dyz)/2 − dz² is +0.04, with z along the axis of Vzz. These counts move charge from anions to cations, so they compare only between sites with like neighbours, and to about 0.03 electron. A positive imbalance makes Vzz more positive, but uneven p orbitals, which aren't counted, often outweigh it."]}, "run_times": {"this_property": ["r²SCAN single point with electric field gradients, 2 runs (20 atoms): 22 s (700 k-points) and 26 s (352 k-points) on 16 vCPUs (Intel Xeon).", "r²SCAN single point (20 atoms, 352 k-points): 15 s on 16 vCPUs (AMD EPYC).", "Together these used 17 vCPU-minutes."]}}